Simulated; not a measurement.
{"material": "amorphous SiO₂/largely crystalline HfO₂ with an oxide layer of 50% Sm and 50% V", "family": "dipole layers between amorphous silica and largely crystalline hafnia", "design": {"dopant": "Sm", "codopant": "V", "share": 50}, "added_cations_1e14_per_cm2": {"Sm": 3.63, "V": 3.63}, "method": "Learned potentials made this structure. NEP89 quenched the two films, and PET-MAD relaxed them, and then, with every mass set to 25 u, melted the middle of the stack at 5000 K, held it at 3200 K for 4.5 ps, cooled it to 1400 K in 9 ps and then to 100 K, and relaxed it. r²SCAN in our DFT code at 500 eV (PAW, Γ point, dipole correction) then relaxed it for up to 12 steps, towards 0.12 eV/Å. Atoms tagged 0 stayed where the potentials put them, and those tagged 2 moved as one body. The undoped stacks' and crystalline oxides' values were calculated beforehand in our DFT code, with the same PAW files. A threshold shift is the vacuum step of a blank, which is the same stack with a layer of HfO₂, less this stack's. The learned potential is poor for open 4f shells, so it melted Y in place of Sm, and only the DFT relaxation tells the two apart. There Sm is trivalent, with its 4f electrons held in the core, so their levels are left out of the gap.", "check_against_measurements": "This method missed its check: for six elements, differences between mean shifts were 0.32 V off, where 0.25 was allowed and predicting no change gives 0.44. That supports a large change's direction, and not its size. The other quantities are unchecked. No measured shift was compared for Sm. No measured shift was compared for V.", "limits": "There is no silicon channel, gate metal or fixed charge, and the layer was put at the interface by hand. The potentials have no explicit long-range electrostatics. PET-MAD's energies favour large dipoles more than r²SCAN's do, so it probably exaggerates differences between layers. The slab's free faces can set its gap. The melt's height is fixed by an assumed volume for each oxide, which the added thickness mostly repeats.", "note": "This is one small glass. Its step scatters from glass to glass by 0.6 to 1.2 V, depending on the layer, so only the mean of many is a prediction. A state's shares are as our DFT code divides it among the atoms, and another division would give other shares.", "caution": "Some of these results are doubtful; see the notes after them.", "zero_of_the_shifts": "The blank only adds HfO₂ to HfO₂, which should shift nothing, yet its vacuum step lies 0.26 ± 0.05 V from that of the stack with no layer, for an unknown cause. So the zero of these shifts is unsure by about that much, and those from the blank were mostly more negative than the measured ones. This layer's mean shift is negative from the blank and positive from the stack with no layer, so the calculation doesn't show which way it moves a threshold.", "threshold_shift_of_all_cells_V": {"mean": -0.241, "standard_error": 0.066, "cells": 127, "mean_from_the_stack_with_no_layer": 0.026}, "r2SCAN": {"vacuum_step_hafnia_less_silica_eV": -1.981, "slab_gap_eV": 1.914, "highest_filled_state_shares": {"O": 0.94, "Si": 0.0, "Hf": 0.05, "V": 0.0, "Sm": 0.0}, "lowest_empty_state_shares": {"O": 0.26, "Si": 0.0, "Hf": 0.03, "V": 0.71, "Sm": 0.0}, "threshold_shift_V": 0.487, "largest_force_left_eV_per_angstrom": 0.063, "dopants": {"Sm": {"effective_coordination_number": 5.3, "oxygen_bond_angstrom": 2.33, "share_of_its_oxygens_on_Si": 0.3, "share_of_its_oxygens_on_Hf": 0.55}, "V": {"effective_coordination_number": 4.01, "oxygen_bond_angstrom": 1.734, "share_of_its_oxygens_on_Si": 0.06, "share_of_its_oxygens_on_Hf": 0.69}}, "Si_O_Si_bridges": 44, "oxygens_on_one_Si": 8, "O_O_bonds": 0}, "HSE06_on_that_structure": {"vacuum_step_hafnia_less_silica_eV": -2.097, "slab_gap_eV": 3.078}, "structure_from_the_learned_potentials": {"cell_angstrom": [10.5, 10.5, 30.0], "elements": "O Si Si O O Si Si O O Si O O Si O O O O O Si O O O O O O O O O Si O O Si O O O Si Si O O O Si O O O Si O O Si O O Si Si Si O Si O O O O Si O O Si Si Si O Si Si O O O O Hf Hf O Hf Hf O O O Hf Hf O O O O O O O O O O Hf O O O Hf Hf Hf O O O O O O Hf O Hf O O O O O O O O O Hf Hf Hf O O O Hf O O O Hf O O Hf Hf Hf O O Hf O O Hf O O Hf O Hf V O O Sm Sm Sm O O O O V O O O O V Sm O V O O O O O", "tags": "100010111110100100110000101010101110111100001000010111000110101000100110121112112212122212122221121221112221121211222221211111121211212222111122111111111111111111111111", "positions_angstrom": [[8.844, 10.49, 12.174], [2.773, 7.508, 6.228], [5.548, 6.995, 7.032], [3.584, 1.217, 7.973], [10.327, 0.122, 10.038], [3.217, 6.475, 8.738], [0.004, 4.758, 10.625], [2.6, 1.562, 10.49], [4.38, 10.191, 10.126], [2.168, 9.152, 13.089], [8.274, 2.528, 9.351], [2.497, 7.604, 7.827], [10.358, 0.312, 11.659], [8.548, 8.969, 6.07], [0.393, 4.509, 6.806], [7.842, 2.919, 15.111], [6.854, 7.806, 7.544], [10.115, 5.268, 9.169], [3.887, 1.15, 9.594], [6.706, 4.876, 13.471], [9.142, 8.653, 8.64], [6.147, 5.694, 6.27], [2.276, 0.732, 5.84], [8.913, 0.657, 7.607], [1.197, 3.717, 10.464], [10.33, 0.14, 5.463], [1.254, 5.464, 15.317], [8.212, 4.478, 7.514], [6.586, 3.809, 14.651], [4.796, 1.503, 5.69], [9.194, 4.126, 11.331], [2.027, 4.667, 6.76], [2.854, 6.775, 10.261], [7.462, 2.125, 11.805], [5.073, 2.215, 9.952], [0.05, 9.358, 9.06], [5.333, 3.793, 9.715], [5.051, 3.244, 14.867], [5.281, 7.996, 11.482], [3.593, 9.785, 12.628], [6.69, 4.342, 6.971], [7.545, 0.778, 5.346], [4.416, 7.71, 6.076], [2.776, 3.269, 6.35], [7.439, 0.511, 11.538], [5.593, 3.934, 8.113], [2.401, 5.958, 5.792], [9.656, 5.201, 7.622], [9.346, 6.672, 7.011], [6.35, 2.216, 17.273], [8.824, 0.057, 6.075], [1.746, 2.559, 11.455], [1.508, 7.236, 11.027], [0.804, 8.288, 10.027], [1.202, 10.078, 6.168], [2.55, 5.073, 8.248], [4.798, 6.534, 8.392], [0.487, 6.054, 11.439], [4.321, 4.727, 10.488], [6.364, 1.635, 6.104], [6.734, 4.296, 10.497], [6.475, 1.238, 7.686], [7.97, 3.257, 10.779], [3.366, 1.736, 6.457], [7.773, 1.135, 8.669], [0.888, 9.844, 7.758], [4.834, 9.528, 11.582], [8.456, 7.984, 7.336], [6.737, 3.186, 5.858], [2.494, 3.192, 12.718], [7.427, 0.187, 9.928], [1.851, 8.677, 5.574], [4.213, 3.223, 20.454], [4.569, 2.189, 24.228], [2.403, 7.349, 20.344], [8.165, 3.084, 20.521], [1.052, 8.875, 20.424], [2.818, 1.04, 24.652], [3.062, 8.595, 17.109], [6.431, 4.833, 16.082], [2.816, 10.106, 23.124], [6.321, 10.105, 23.122], [7.798, 4.357, 18.822], [4.568, 3.442, 22.646], [9.612, 10.083, 16.599], [6.321, 8.732, 24.593], [9.819, 8.731, 24.604], [8.079, 8.694, 22.641], [2.786, 9.806, 21.056], [2.816, 6.293, 24.653], [8.191, 9.653, 18.834], [4.569, 0.717, 22.837], [9.816, 4.851, 23.128], [8.068, 5.97, 22.833], [6.32, 1.04, 24.651], [2.894, 2.025, 21.059], [8.3, 8.47, 20.49], [4.568, 7.439, 24.224], [1.792, 2.353, 17.66], [1.06, 8.693, 22.641], [8.071, 3.444, 22.644], [10.137, 7.29, 20.421], [4.921, 7.35, 19.071], [6.331, 9.395, 20.872], [1.068, 0.721, 22.835], [2.815, 4.853, 23.131], [4.567, 5.967, 22.838], [8.377, 3.146, 17.041], [1.265, 3.778, 19.131], [6.32, 3.481, 24.599], [8.278, 1.811, 18.798], [8.07, 0.72, 22.832], [1.057, 1.176, 19.271], [9.991, 4.538, 20.951], [1.067, 3.442, 22.648], [2.814, 8.733, 24.592], [6.318, 6.292, 24.651], [8.07, 2.187, 24.226], [6.318, 4.854, 23.128], [0.98, 2.612, 20.741], [4.569, 8.692, 22.641], [2.787, 4.728, 20.991], [9.367, 4.923, 16.694], [1.168, 9.304, 16.462], [7.542, 7.041, 19.012], [9.626, 1.914, 20.966], [4.42, 9.804, 18.981], [8.07, 7.439, 24.224], [6.455, 5.167, 20.904], [9.814, 3.479, 24.602], [4.852, 3.442, 17.028], [9.848, 0.483, 18.4], [1.065, 7.44, 24.225], [5.176, 4.739, 18.626], [9.815, 6.288, 24.653], [9.819, 10.101, 23.126], [9.818, 1.036, 24.653], [1.066, 5.968, 22.837], [4.297, 8.57, 20.581], [6.18, 2.353, 20.445], [9.757, 9.804, 20.971], [1.082, 5.716, 20.05], [2.818, 3.482, 24.604], [1.067, 2.186, 24.23], [5.783, 6.367, 15.233], [6.032, 9.309, 17.087], [2.902, 3.497, 16.369], [6.282, 0.622, 18.887], [5.442, 5.941, 11.889], [2.975, 4.377, 14.352], [4.503, 6.105, 14.009], [4.927, 6.914, 16.536], [1.753, 0.645, 16.706], [10.178, 2.281, 17.218], [0.231, 5.945, 16.55], [0.61, 9.222, 18.523], [1.021, 6.106, 18.072], [0.893, 9.86, 12.4], [3.844, 2.427, 18.536], [4.624, 8.494, 17.715], [8.176, 8.444, 16.865], [7.017, 7.468, 15.066], [6.599, 5.557, 19.272], [6.113, 10.381, 12.171], [2.095, 7.661, 12.462], [1.9, 9.105, 14.653], [0.376, 1.806, 11.953], [10.192, 7.576, 16.237]]}, "structure_after_r2SCAN": {"cell_angstrom": [10.5, 10.5, 30.0], "elements": "O Si Si O O Si Si O O Si O O Si O O O O O Si O O O O O O O O O Si O O Si O O O Si Si O O O Si O O O Si O O Si O O Si Si Si O Si O O O O Si O O Si Si Si O Si Si O O O O Hf Hf O Hf Hf O O O Hf Hf O O O O O O O O O O Hf O O O Hf Hf Hf O O O O O O Hf O Hf O O O O O O O O O Hf Hf Hf O O O Hf O O O Hf O O Hf Hf Hf O O Hf O O Hf O O Hf O Hf V O O Sm Sm Sm O O O O V O O O O V Sm O V O O O O O", "tags": "100010111110100100110000101010101110111100001000010111000110101000100110121112112212122212122221121221112221121211222221211111121211212222111122111111111111111111111111", "positions_angstrom": [[8.814, 10.481, 12.177], [2.773, 7.508, 6.228], [5.548, 6.995, 7.032], [3.584, 1.217, 7.973], [10.296, 0.118, 10.031], [3.217, 6.475, 8.738], [0.008, 4.786, 10.629], [2.53, 1.546, 10.426], [4.356, 10.222, 10.112], [2.164, 9.205, 13.07], [8.306, 2.521, 9.345], [2.497, 7.604, 7.827], [10.32, 0.316, 11.646], [8.548, 8.969, 6.07], [0.393, 4.509, 6.806], [7.904, 2.998, 15.108], [6.854, 7.806, 7.544], [10.115, 5.268, 9.169], [3.858, 1.169, 9.581], [6.739, 4.987, 13.534], [9.142, 8.653, 8.64], [6.147, 5.694, 6.27], [2.276, 0.732, 5.84], [8.913, 0.657, 7.607], [1.206, 3.75, 10.493], [10.33, 0.14, 5.463], [1.204, 5.45, 15.312], [8.212, 4.478, 7.514], [6.635, 3.882, 14.681], [4.796, 1.503, 5.69], [9.19, 4.163, 11.328], [2.027, 4.667, 6.76], [2.86, 6.777, 10.266], [7.494, 2.156, 11.803], [5.042, 2.224, 9.968], [0.05, 9.358, 9.06], [5.326, 3.788, 9.707], [5.103, 3.298, 14.87], [5.294, 8.114, 11.447], [3.576, 9.857, 12.62], [6.69, 4.342, 6.971], [7.545, 0.778, 5.346], [4.416, 7.71, 6.076], [2.776, 3.269, 6.35], [7.426, 0.544, 11.54], [5.593, 3.934, 8.113], [2.401, 5.958, 5.792], [9.656, 5.201, 7.622], [9.346, 6.672, 7.011], [6.396, 2.327, 17.248], [8.824, 0.057, 6.075], [1.708, 2.528, 11.423], [1.52, 7.258, 11.026], [0.815, 8.297, 10.024], [1.202, 10.078, 6.168], [2.55, 5.073, 8.248], [4.798, 6.534, 8.392], [0.492, 6.081, 11.449], [4.318, 4.733, 10.472], [6.364, 1.635, 6.104], [6.744, 4.283, 10.462], [6.475, 1.238, 7.686], [7.991, 3.269, 10.755], [3.366, 1.736, 6.457], [7.773, 1.135, 8.669], [0.888, 9.844, 7.758], [4.817, 9.623, 11.575], [8.456, 7.984, 7.336], [6.737, 3.186, 5.858], [2.505, 3.058, 12.696], [7.408, 0.204, 9.936], [1.851, 8.677, 5.574], [4.203, 3.317, 20.447], [4.545, 2.287, 24.209], [2.382, 7.431, 20.307], [8.16, 3.171, 20.516], [1.036, 8.969, 20.401], [2.794, 1.139, 24.634], [3.026, 8.546, 17.077], [6.464, 4.9, 16.094], [2.792, 10.204, 23.106], [6.297, 10.203, 23.104], [7.773, 4.452, 18.824], [4.545, 3.54, 22.628], [9.645, 10.179, 16.561], [6.297, 8.83, 24.574], [9.795, 8.829, 24.586], [8.056, 8.792, 22.623], [2.767, 9.881, 21.043], [2.793, 6.391, 24.635], [8.195, 9.734, 18.799], [4.545, 0.815, 22.819], [9.792, 4.949, 23.11], [8.044, 6.068, 22.815], [6.296, 1.138, 24.632], [2.887, 2.12, 21.051], [8.286, 8.568, 20.464], [4.544, 7.538, 24.206], [1.823, 2.403, 17.664], [1.037, 8.792, 22.623], [8.047, 3.542, 22.626], [10.119, 7.378, 20.378], [4.921, 7.367, 19.071], [6.311, 9.461, 20.842], [1.044, 0.819, 22.817], [2.791, 4.951, 23.113], [4.543, 6.065, 22.82], [8.402, 3.242, 17.043], [1.277, 3.85, 19.122], [6.296, 3.58, 24.581], [8.31, 1.916, 18.803], [8.047, 0.818, 22.814], [1.036, 1.25, 19.281], [9.976, 4.626, 20.922], [1.044, 3.54, 22.63], [2.79, 8.831, 24.574], [6.294, 6.39, 24.633], [8.047, 2.285, 24.208], [6.294, 4.952, 23.11], [0.962, 2.694, 20.734], [4.546, 8.79, 22.623], [2.775, 4.822, 20.976], [9.315, 5.065, 16.722], [1.196, 9.378, 16.447], [7.523, 7.115, 19.018], [9.611, 2.01, 21.017], [4.323, 9.795, 18.946], [8.046, 7.538, 24.206], [6.416, 5.262, 20.898], [9.79, 3.578, 24.584], [4.869, 3.52, 17.014], [9.846, 0.564, 18.371], [1.041, 7.539, 24.207], [5.159, 4.813, 18.609], [9.791, 6.386, 24.635], [9.795, 10.2, 23.108], [9.794, 1.134, 24.635], [1.042, 6.066, 22.819], [4.257, 8.61, 20.559], [6.172, 2.456, 20.467], [9.74, 9.893, 20.948], [1.068, 5.8, 20.022], [2.794, 3.58, 24.585], [1.044, 2.285, 24.212], [5.794, 6.412, 15.155], [5.959, 9.349, 17.065], [2.921, 3.536, 16.372], [6.2, 0.695, 18.863], [5.506, 6.027, 11.822], [2.964, 4.394, 14.284], [4.5, 6.179, 13.963], [4.972, 6.937, 16.509], [1.817, 0.7, 16.718], [10.21, 2.37, 17.2], [0.225, 6.017, 16.534], [0.613, 9.308, 18.498], [1.039, 6.17, 18.04], [0.874, 9.89, 12.39], [3.898, 2.46, 18.531], [4.593, 8.478, 17.686], [8.163, 8.508, 16.776], [6.964, 7.559, 14.924], [6.564, 5.649, 19.266], [6.075, 10.486, 12.185], [2.108, 7.706, 12.455], [1.911, 9.177, 14.634], [0.308, 1.824, 11.907], [10.256, 7.651, 16.178]]}, "notes_on_the_results": {"known_limit": "Where our DFT code holds a lanthanide's 4f shell in the core, it uses pslibrary's PAW files with an added f projector. That projector was set by agreement with VASP, so a repeat in VASP isn't wholly independent. "}, "run_times": ["melt and quench of 2 cells with the learned potential PET-MAD, 64 runs (168 atoms): 2,203 to 5,305 s each on 4 vCPUs (AMD EPYC, Intel Xeon).", "r²SCAN relaxation in our DFT code, 128 runs (168 atoms): 153 to 782 s each on 16 vCPUs (AMD EPYC, Intel Xeon).", "HSE06 single point in our DFT code, 4 runs (168 atoms): 536 to 917 s each on 16 vCPUs (AMD EPYC)."]}